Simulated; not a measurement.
{"formula": "V3B2", "space_group": "P4/mbm", "property": "plasma frequency and Fermi velocity", "method": {"name": "r²SCAN", "program": "The DFT code and BoltzTraP2 26.3.1", "known_error": "In our tests on 28 metals, its plasma frequencies missed the measured ones by 13% in the median and were mostly too high, most of all in the magnets Fe and FeSn, at 1.7 and 2.6 times the measured."}, "notes": ["BoltzTraP2 interpolated the bands from 200 irreducible k-points. The sums over the Fermi surface are at 300 K, without spin–orbit coupling. The plasma frequency is Drude's, unscreened. All electrons are taken to have one mean free path λ, which isn't calculated. Correlations that make electrons heavier are left out."], "values": {"plasma_frequency_eV": 4.01, "rms_fermi_velocity_1e5_m_per_s": 4.42, "resistivity_times_mean_free_path_1e-16_ohm_m2": 14.1, "lowest_plasma_frequency_eV": 3.65, "highest_plasma_frequency_eV": 4.66, "resistivity_times_mean_free_path_along_best_axis_1e-16_ohm_m2": 10.7, "resistivity_times_mean_free_path_along_worst_axis_1e-16_ohm_m2": 16.7}, "structure": {"cell": {"a": 5.701, "c": 3.007}, "sites": [["V", "2a", 0, 0, 0], ["V", "4h", 0.1783, 0.6783, 0.5], ["B", "4g", 0.3892, 0.8892, 0]], "relaxed_in": "r²SCAN", "starting_structure": "a measured one from the Crystallography Open Database"}, "ground_state": {"method": "r²SCAN", "program": "dft", "energy_above_hull_meV_per_atom": 0, "magnetic_order": "none"}, "notes_on_the_results": {"notes": ["The plasma frequency is 3.65 eV in the ab plane and 4.66 along c, with a root mean square of 4.01.", "The resistivity times λ is 16.7 × 10⁻¹⁶ Ω m² in the ab plane and 10.7 along c, with a harmonic mean of 14.1."]}, "run_times": {"this_property": ["r²SCAN single point with band energies (10 atoms, 448 k-points, bands at 90 k-points): 8 s on 4 vCPUs (AMD EPYC).", "r²SCAN single point with band energies, 2 runs (10 atoms, 448 k-points): 3 s (bands at 200 k-points) and 5 s (bands at 320 k-points) on 16 vCPUs (AMD EPYC).", "BoltzTraP2, band interpolation and Boltzmann transport, 2 runs (10 atoms, 8 bands): 4 s (90 irreducible k-points) and 5 s (200 irreducible k-points) on 4 vCPUs (AMD EPYC).", "Together these used 3.3 vCPU-minutes."]}}